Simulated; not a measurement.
{"formula": "Ag4CdSi2S7", "space_group": "Cc", "property": "relaxed structure and formation energy", "method": {"name": "r²SCAN", "program": "dft", "known_error": "On compounds other than oxides and halides in our tests, it missed measured formation enthalpies by 0.06 eV per atom and volumes by 1.6% on average. Its competing phases and elements may have used any of our builds. Put on one zero, their energies agreed within 0.13 meV per atom in nine of ten, but about one magnetic run in fifty ended in another state."}, "notes": ["A learned potential took the relaxation's first steps, and DFT finished it. No distortion of lower symmetry was looked for, except any that an order of spins or orbitals brings, so the crystal may be unstable against one.", "The hull is built from a list of measured and predicted phases of these elements, in the same method. Most of those were relaxed by a learned potential and then loosely by DFT, which in a few left the potential's cell as it was.", "In our tests the cohesive energies of 22 transition metals missed by 0.4 eV per atom on average, and a compound carries its elements' errors in proportion.", "A label such as Ag1 counts that element's sites, in the structure's order.", "The formation energy is relative to fcc Ag, hcp Cd, diamond Si and orthorhombic S₈.", "Our list of phases has no other structure of this formula, so none was compared.", "r²SCAN puts Cu's and Ag's filled d levels too high, so such a compound's gap is typically 0.6 to 1.1 eV too narrow, and can close."], "values": {"formation_energy_eV_per_atom": -0.527, "energy_above_hull_meV_per_atom": 5, "cohesive_energy_eV_per_atom": 3.57, "band_gap_eV": 1.71, "gap_is_direct": false, "least_direct_gap_eV": 2.0, "density_g_per_cm3": 4.49, "volume_Å3_per_atom": 21.77, "magnetic_order": "none", "dimensions_of_bonding": 3, "is_polar": true, "nearest_neighbours_Å": {"Si–S": 2.09, "Ag–S": 2.47, "Cd–S": 2.53}, "neighbours": {"Ag1": "4 S at 2.53 to 2.76 Å and 1 Ag at 3.25 Å [AgS₄ tetrahedron, angles 100 to 121°]", "Ag2": "4 S at 2.47 to 2.67 Å and 1 Ag at 3.25 Å [AgS₄, with angles of 93 to 122°]", "Ag3 and Ag4": "4 S at 2.51 to 2.63 Å [AgS₄, with angles of 99 to 130°]", "Cd": "4 S at 2.53 to 2.59 Å [CdS₄ tetrahedron, angles 96 to 120°]", "Si1 and Si2": "4 S at 2.09 to 2.26 Å [SiS₄ tetrahedron, angles 104 to 113°]", "S1, S5, S6 and S7": "1 Si at 2.12 to 2.14 Å, 1 Cd at 2.53 to 2.59 Å and 2 Ag at 2.54 to 2.76 Å", "S2 and S3": "1 Si at 2.09 to 2.10 Å and 3 Ag at 2.47 to 2.57 Å", "S4": "2 Si at 2.20 and 2.26 Å (115° apart) and 2 Ag at 2.57 and 2.62 Å"}, "shortest_distances_of_other_pairs_Å": {"Ag–Si": 3.66, "Ag–Cd": 3.72, "Cd–Si": 3.76, "Si–Si": 3.77}, "lowest_mixture_of_other_formulas": [{"formula": "Ag2CdSiS4", "space_group": "Pmn2_1", "share_of_atoms": 0.571, "formation_energy_eV_per_atom": -0.576, "structure_is_by_analogy": true}, {"formula": "Ag10Si3S11", "space_group": "P-1", "share_of_atoms": 0.343, "formation_energy_eV_per_atom": -0.4, "structure_is_from": "the Materials Project"}, {"formula": "SiS2", "space_group": "Ibam", "share_of_atoms": 0.086, "formation_energy_eV_per_atom": -0.759, "structure_is_from": "the Materials Project"}], "energy_above_that_mixture_meV_per_atom": 5}, "structure": {"cell": {"a": 17.219, "b": 6.712, "c": 10.566, "beta": 93.35}, "sites": [["Ag", "4a", 0, 0.1034, 0], ["Ag", "4a", 0.0675, 0.2875, 0.3618], ["Ag", "4a", 0.219, 0.3033, 0.077], ["Ag", "4a", 0.2705, 0.1688, 0.46], ["Cd", "4a", 0.426, 0.1659, 0.1719], ["Si", "4a", 0.1362, 0.1856, 0.7157], ["Si", "4a", 0.3457, 0.3276, 0.7883], ["S", "4a", 0.0475, 0.3237, 0.8185], ["S", "4a", 0.1088, 0.1121, 0.1717], ["S", "4a", 0.1591, 0.3472, 0.5535], ["S", "4a", 0.2416, 0.1769, 0.8528], ["S", "4a", 0.3173, 0.3661, 0.2633], ["S", "4a", 0.3861, 0.1952, 0.6218], ["S", "4a", 0.4312, 0.2795, 0.9381]], "relaxed_in": "r²SCAN", "before_relaxation": {"source": "a guess, made by putting other elements into another crystal's structure, and relaxing or resizing it with learned potentials", "space_group": "Cc", "cell": {"a": 17.214, "b": 6.741, "c": 10.55, "beta": 93.22}, "sites": [["Ag", "4a", 0, 0.0967, 0], ["Ag", "4a", 0.0623, 0.2809, 0.3698], ["Ag", "4a", 0.2141, 0.3016, 0.0836], ["Ag", "4a", 0.2675, 0.1649, 0.4678], ["Cd", "4a", 0.4201, 0.1614, 0.1809], ["Si", "4a", 0.1321, 0.1868, 0.7213], ["Si", "4a", 0.3415, 0.3289, 0.7947], ["S", "4a", 0.0436, 0.3272, 0.824], ["S", "4a", 0.1044, 0.1102, 0.1787], ["S", "4a", 0.1561, 0.3462, 0.5589], ["S", "4a", 0.2373, 0.1764, 0.8586], ["S", "4a", 0.3122, 0.3659, 0.2706], ["S", "4a", 0.3834, 0.1982, 0.6284], ["S", "4a", 0.4257, 0.28, 0.9468]]}}, "notes_on_the_results": {"notes": ["Through its 4 S, each Ag shares corners with 5 to 6 Ag (Ag–S–Ag 79 to 118°), 1 to 3 Cd and 4 to 5 Si. Through its 4 S, Cd shares corners with 8 Ag and 4 Si. Through its 4 S, Si1 shares corners with 10 Ag, 1 Cd and 1 Si (Si–S–Si 115°). Through its 4 S, Si2 shares corners with 8 Ag, 3 Cd and 1 Si (Si–S–Si 115°).", "No moments survive from a start with parallel spins.", "The band gap is indirect, from a point near k = (0.09, 0.54, 0.02) to Γ. The least direct gap lies at Γ. Here k is in the reciprocal axes of the conventional cell."]}, "run_times": {"relaxation_and_ground_state": ["The learned potential PET-MAD, first guess at the structure, which DFT may not use (28 atoms): 11 s on 4 vCPUs (AMD EPYC).", "r²SCAN single point, 2 runs (28 atoms): 19 s (72 k-points) and 27 s (24 k-points, spin-polarised) on 16 vCPUs (AMD EPYC).", "r²SCAN relaxation (28 atoms, 24 k-points, 6 steps): 31 s on 16 vCPUs (AMD EPYC).", "r²SCAN single point with band energies, 3 runs (28 atoms, 24 k-points): from 18 s (bands at 15 k-points) to 31 s (bands at 45 k-points) on 16 vCPUs (AMD EPYC), summing to 68 s.", "Together these used 39 vCPU-minutes."]}}